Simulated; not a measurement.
{"formula": "BaSc4O6", "space_group": "Cmcm", "property": "relaxed structure and formation energy", "method": {"name": "r²SCAN", "program": "dft", "known_error": "On oxides and halides in our tests, it missed measured formation enthalpies by 0.07 eV per atom and volumes by 1% on average. Its competing phases and elements may have used any of our builds. Put on one zero, their energies agreed within 0.13 meV per atom in nine of ten, but about one magnetic run in fifty ended in another state."}, "notes": ["A learned potential took the relaxation's first steps, and DFT finished it. No distortion of lower symmetry was looked for, except any that an order of spins or orbitals brings, so the crystal may be unstable against one.", "The hull is built from a list of measured and predicted phases of these elements, in the same method. Most of those were relaxed by a learned potential and then loosely by DFT, which in a few left the potential's cell as it was.", "In our tests the cohesive energies of 22 transition metals missed by 0.4 eV per atom on average, and a compound carries its elements' errors in proportion.", "The states at the Fermi level are averaged over about 0.1 eV.", "A label such as Sc1 counts that element's sites, in the structure's order.", "The formation energy is relative to bcc Ba, hcp Sc (ferromagnetic in r²SCAN, unlike the real metal; the moments lower that metal by about 40 meV per Sc atom) and O₂ molecules.", "Our list of phases has no other structure of this formula, so none was compared."], "values": {"formation_energy_eV_per_atom": -3.368, "energy_above_hull_meV_per_atom": 139, "cohesive_energy_eV_per_atom": 6.57, "band_gap_eV": 0.0, "states_at_fermi_level_per_eV_per_atom": 0.4, "unenhanced_sommerfeld_coefficient_mJ_per_K2_per_mol_of_atoms": 0.95, "density_g_per_cm3": 4.95, "volume_Å3_per_atom": 12.61, "magnetic_order": "none", "dimensions_of_bonding": 3, "is_polar": false, "nearest_neighbours_Å": {"Sc–O": 2.04, "Ba–O": 2.62}, "neighbours": {"Ba": "9 O at 2.62 to 3.21 Å and 2 Ba at 3.21 Å", "Sc1": "6 O at 2.04 to 2.37 Å [ScO₆ octahedron, uneven bonds, angles 80 to 100°]", "Sc2": "6 O (1 at 2.06, 3 at 2.25 and 2 at 2.26 Å) [ScO₆ octahedron, angles 84 to 95°]", "O1": "6 Sc (4 at 2.26 and 2 at 2.37 Å)", "O2": "2 Sc at 2.04 Å (150° apart) and 3 Ba (2 at 2.62 and 1 at 3.21 Å)", "O3": "5 Sc (2 at 2.24 and 3 at 2.25 Å) and 1 Ba at 3.00 Å", "O4": "3 Sc (1 at 2.06 and 2 at 2.11 Å) and 2 Ba at 2.69 Å"}, "shortest_distances_of_other_pairs_Å": {"Sc–Sc": 3.15, "Ba–Sc": 3.33}, "lowest_mixture_of_other_formulas": [{"formula": "Sc2O3", "space_group": "Ia-3", "share_of_atoms": 0.909, "formation_energy_eV_per_atom": -3.857, "structure_is_from": "the Materials Project"}, {"formula": "Ba", "share_of_atoms": 0.091}], "energy_above_that_mixture_meV_per_atom": 139}, "structure": {"cell": {"a": 3.21, "b": 10.545, "c": 16.389}, "sites": [["Ba", "4c", 0, 0.1551, 0.25], ["Sc", "8f", 0, 0.099, 0.6296], ["Sc", "8f", 0, 0.3634, 0.5409], ["O", "4a", 0, 0, 0], ["O", "4c", 0, 0.851, 0.25], ["O", "8f", 0, 0.2716, 0.0829], ["O", "8f", 0, 0.4709, 0.6457]], "relaxed_in": "r²SCAN", "before_relaxation": {"source": "a calculated one from the Alexandria database", "space_group": "Cmcm", "cell": {"a": 3.238, "b": 10.647, "c": 16.523}, "sites": [["Ba", "4c", 0, 0.1548, 0.25], ["Sc", "8f", 0, 0.0995, 0.6296], ["Sc", "8f", 0, 0.3634, 0.5409], ["O", "4a", 0, 0, 0], ["O", "4c", 0, 0.8509, 0.25], ["O", "8f", 0, 0.2709, 0.0831], ["O", "8f", 0, 0.4715, 0.6454]]}}, "notes_on_the_results": {"notes": ["Through its 9 O, Ba shares faces with 2 Ba and 2 Sc, edges with 8 Sc, and corners with 4 Ba and 6 Sc. Through its 6 O, Sc1 shares a face with 1 Ba, edges with 2 Ba and 7 Sc, and corners with 2 Ba and 4 Sc (Sc–O–Sc 150 to 180°). Through its 6 O, Sc2 shares edges with 2 Ba and 10 Sc, and corners with 1 Ba and 4 Sc (Sc–O–Sc 178 to 180°).", "No lower state came from starting with parallel or opposed spins."]}, "run_times": {"relaxation_and_ground_state": ["The learned potential PET-MAD, first guess at the structure, which DFT may not use (22 atoms): 12 s on 4 vCPUs (Intel Xeon).", "r²SCAN single point, 2 runs (22 atoms): 16 s (96 k-points, light settings) and 43 s (40 k-points, spin-polarised) on 4 vCPUs (Intel Xeon).", "r²SCAN single point, 10 runs: from 6 s to 34 s (both of those: 22 atoms, 96 k-points, spin-polarised, light settings) on 16 vCPUs, summing to 2.3 min.", "r²SCAN relaxation, 2 runs (22 atoms): 14 s (160 k-points, 8 steps) and 14 s (300 k-points, 5 steps) on 16 vCPUs (AMD EPYC).", "r²SCAN single point with band energies (22 atoms, 160 k-points, bands at 170 k-points): 41 s on 16 vCPUs (Intel Xeon).", "Together these used 60 vCPU-minutes."]}}